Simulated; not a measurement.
{"formula": "HfSnF6", "space_group": "C2/m", "property": "spin–orbit splittings at the band edges", "method": {"name": "r²SCAN with spin–orbit coupling", "program": "dft", "known_error": "In our tests on 11 semiconductors with no atom heavier than tellurium, r²SCAN's split-off energies were typically 5% under the measured ones (in Carrier and Wei, arXiv:cond-mat/0403409), while its gaps are usually too narrow, and its spin splittings have had only one test against measurement (Sakano et al., arXiv:1205.3005)."}, "notes": ["The bands, and so the gap, were made self-consistent with spin–orbit coupling, with no atom moved.", "The crystal has an inversion, which with time reversal keeps every level twofold, so no band's spins are split.", "Coordinates of k are in the reciprocal axes of the conventional cell.", "The remaining notes are on the crystal's structure and ground state.", "The gap of a halide in r²SCAN is typically 25 to 35% too narrow, by our tests.", "With spin–orbit coupling a gap in r²SCAN is usually too narrow, so it needn't be nearer the real one than the gap without."], "caution": "The crystal's structure or ground state is in some doubt; see the notes after the results.", "structure": {"cell": {"a": 10.568, "b": 6.23, "c": 6.101, "beta": 125.18}, "sites": [["Hf", "2a", 0, 0, 0], ["Sn", "2d", 0, 0.5, 0.5], ["F", "4i", 0.2268, 0, 0.1563], ["F", "8j", 0.0351, 0.2275, 0.262]], "relaxed_in": "r²SCAN", "starting_structure": "a calculated one from the Alexandria database"}, "values": {"r²SCAN_gap_without_the_coupling_eV": 4.94, "r²SCAN_gap_with_the_coupling_eV": 4.81, "valence_top_at": "zone-boundary point k = (0.5, 0.5, 0)", "conduction_bottom_at": "zone-boundary point k = (1, 0, −0.5)", "valence_spin_splitting_meV": 0, "valence_spin_splitting_coefficient_α_eV_Å": 0, "conduction_spin_splitting_meV": 0, "conduction_spin_splitting_coefficient_α_eV_Å": 0}, "ground_state": {"method": "r²SCAN", "program": "dft", "energy_above_hull_meV_per_atom": 75, "magnetic_order": "none"}, "notes_on_the_results": {"notes": ["Without the coupling, the conduction edge at the zone-boundary point k = (1, 0, −0.5) has three levels within 849 meV. With it, the second pair of levels there lies 553 meV higher than the first, and the third 971 meV higher. The closest fit to one threefold level has a split-off energy of 448 meV. That doesn't count as a value, since levels so far apart may be unrelated, and fit by chance.", "Without the coupling, the valence edge isn't a threefold level that lies clear of the other bands, so it gets no split-off energy.", "The remaining notes are on the crystal's structure and ground state.", "The crystal's relaxation moved far from the starting structure.", "The crystal lies 75 meV per atom above another structure of this formula, one built by analogy with a form of ZrSnF₆, in space group P2/c."]}, "run_times": {"this_property": ["r²SCAN+SOC single point with band energies (8 atoms, 60 k-points, with a search for the band edges over many further k-points): 8 s on 16 vCPUs (AMD EPYC)."]}}